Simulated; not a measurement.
{"formula": "Pb3RuO7", "space_group": "Cmmm", "property": "plasma frequency and Fermi velocity", "method": {"name": "r²SCAN", "program": "The DFT code and BoltzTraP2 26.3.1", "known_error": "In our tests on 28 metals, its plasma frequencies missed the measured ones by 13% in the median and were mostly too high, most of all in the magnets Fe and FeSn, at 1.7 and 2.6 times the measured."}, "notes": ["BoltzTraP2 interpolated the bands from 4076 irreducible k-points. The sums over the Fermi surface are at 300 K, without spin–orbit coupling. The plasma frequency is Drude's, unscreened. All electrons are taken to have one mean free path λ, which isn't calculated. Correlations that make electrons heavier are left out.", "These are the figures of the magnetic order that is given, and can change much with that order.", "The remaining notes are on the crystal's structure and ground state.", "Without a U, r²SCAN can turn an insulating oxide or halide with moments into a metal.", "The magnetic orders were compared without spin–orbit coupling, which is strong on Ru, and can change which is lowest.", "r²SCAN can give a metal moments that are too large, or that the real one lacks, and can choose the wrong order."], "caution": "Some of these results are doubtful; see the notes after them.", "structure": {"cell": {"a": 7.685, "b": 10.806, "c": 3.687}, "sites": [["Pb", "2a", 0, 0, 0], ["Pb", "4f", 0.25, 0.25, 0.5], ["Ru", "2b", 0.5, 0, 0], ["O", "2c", 0.5, 0, 0.5], ["O", "4j", 0, 0.1601, 0.5], ["O", "8p", 0.1897, 0.373, 0]], "relaxed_in": "r²SCAN", "starting_structure": "a calculated one from the Alexandria database"}, "values": {"plasma_frequency_eV": 1.35, "rms_fermi_velocity_1e5_m_per_s": 2.34, "resistivity_times_mean_free_path_1e-16_ohm_m2": 67.6, "lowest_plasma_frequency_eV": 0.81, "highest_plasma_frequency_eV": 1.78, "resistivity_times_mean_free_path_along_best_axis_1e-16_ohm_m2": 39.7, "resistivity_times_mean_free_path_along_worst_axis_1e-16_ohm_m2": 180}, "ground_state": {"method": "r²SCAN", "program": "dft", "energy_above_hull_meV_per_atom": 21, "magnetic_order": "antiferromagnetic"}, "notes_on_the_results": {"notes": ["The plasma frequency is 1.78 eV along c, 1.28 along b and 0.81 along a, with a root mean square of 1.35. On their own k-mesh, these sums have 0.18 states per eV and atom at the Fermi level.", "The resistivity times λ is 39.7 × 10⁻¹⁶ Ω m² along c, 73.3 along b and 180 along a, with a harmonic mean of 67.6.", "In this method it has few carriers, whose number rests on a slight overlap of the bands, so these figures are only rough."]}, "run_times": {"this_property": ["r²SCAN single point with band energies, 17 runs (22 atoms, 320 k-points, spin-polarised): from 45 s (bands at 184 k-points) to 2.0 min (bands at 582 k-points) on 16 vCPUs, summing to 20 min.", "BoltzTraP2, band interpolation and Boltzmann transport, 4 runs (22 atoms, 8 bands): from 3 s (72 irreducible k-points) to 12 s (1,412 irreducible k-points) on 4 vCPUs (AMD EPYC), summing to 24 s.", "BoltzTraP2, band interpolation and Boltzmann transport (22 atoms, 8 bands, 4,076 irreducible k-points): 43 s on 32 vCPUs (AMD EPYC).", "Together these used 5.9 vCPU-hours."]}}